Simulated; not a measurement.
{"formula": "Fr2RbAgF6", "space_group": "Fm-3m", "property": "refractive index and optical absorption", "method": {"name": "r²SCAN by independent particles, moved to HSE06's gap, without excitons, local fields, phonons or spin–orbit coupling", "program": "dft", "known_error": "We have no test on magnets, and in our tests on 54 other crystals with direct gaps over 1.2 eV, it missed the refractive index measured below the gap by 3% on average."}, "notes": ["In a magnet one shift for all transitions is crude, and those within an ion's own shell, which colour many such crystals, are missing.", "The onsets share the error of HSE06's gap. We have no test on such magnets, and in our tests on 44 magnetic insulators of 3d metals HSE06 missed the measured gap by 0.7 eV on average.", "The remaining notes are on the crystal's structure and ground state.", "Nearly all the compounds of Fr from which the hull is built are copies of like elements' compounds, so a missing competing phase is likelier than usual.", "r²SCAN can choose the wrong magnetic order, or give one to a crystal that really has none."], "caution": "Some of these results are doubtful; see the notes after them.", "values": {"refractive_index_at_long_wavelengths": 1.65, "electronic_permittivity": 2.73, "refractive_index_at_589_nm": 1.7, "abbe_number": 13, "onset_of_direct_absorption_at_1_per_μm_eV": 3.1, "onset_above_band_gap_eV": 0.0, "onset_of_direct_absorption_at_10_per_μm_eV": 3.1, "direct_absorption_at_589_nm_per_μm": 0, "efficiency_of_an_ideal_solar_cell_0.5_μm_thick_by_direct_absorption_percent": 0.8}, "structure": {"cell": {"a": 9.475}, "sites": [["Fr", "8c", 0.25, 0.25, 0.25], ["Rb", "4a", 0, 0, 0], ["Ag", "4b", 0.5, 0.5, 0.5], ["F", "24e", 0.2805, 0, 0]], "relaxed_in": "r²SCAN", "starting_structure": "a guess, made by putting other elements into another crystal's structure, with its cell estimated from like compounds, by learned potentials and a fit to DFT's volumes"}, "ground_state": {"method": "r²SCAN", "program": "dft", "energy_above_hull_meV_per_atom": 0, "magnetic_order": "antiferromagnetic"}, "notes_on_the_results": {"notes": ["Every transition is moved up by 1.54 eV, which makes the least direct gap 3.10 eV, as in HSE06. That is also its band gap.", "The transition across r²SCAN's least direct gap is weak: its Kane energy 2|p|²/m is 0.07 eV, as a mean over polarisations. Several states lie at each end, and the Kane energy is summed over those at one end. The first transition at that point whose mean Kane energy is 1 eV or more lies 2.44 eV higher. But absorption is strong just above that gap, so the transition across the least direct gap doesn't describe the edge.", "Up to 10 eV, the mean ε₂, smoothed by 0.1 eV, has peaks of 4.0 at 4.7 eV and 7.4 at 5.5 eV.", "Sunlight (AM1.5G) offers 1.4 mA/cm² above the band gap of 3.10 eV, of which a film 500 nm thick on a mirror, with no reflection at its front, absorbs 0.3. With only the radiative loss of a perfect absorber with that gap, a film's efficiency would be 0.8%.", "The order of its spins splits polarisations that the given structure makes alike, so the spread of the onsets is unsure, and the birefringence may owe something to that order.", "The remaining notes are on the crystal's structure and ground state.", "Without a U, the gap in r²SCAN of a compound with moments on an open d shell can be several times too narrow."]}, "run_times": {"this_property": ["HSE06 single point with band energies (20 atoms, 16 k-points, bands at 1 k-point, spin-polarised): 29 s on 32 vCPUs (Intel Xeon).", "r²SCAN single point with independent-particle optics, 2 runs (20 atoms, 108 k-points, spin-polarised): 18 s (1 k-point for the optics, 33 empty bands) and 4.0 min (81 empty bands, k·p interpolation between the k-points) on 16 vCPUs (AMD EPYC).", "Together these used 84 vCPU-minutes."]}}